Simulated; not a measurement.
{"molecule": "WH4", "what": "How tungsten tetrahydride ionises, takes up an electron and breaks into ions, in the gas", "formula": "H4W", "about": "Each species is calculated as one molecule in vacuum, in its lowest form found. Molecules are chosen to fill series, and some have never been made.", "series": ["The ions of MH4, in the gas", "The ions of WX4, in the gas", "The ions of WHₙ, in the gas", "The ions of WH₄₋ₙFₙ, in the gas", "The ions of WH₄₋ₙClₙ, in the gas", "Ions by the loss of H from MH4, in the gas", "Ions by the loss of X from WX4, in the gas", "Ions by the loss of H from WHₙ, in the gas", "Ions by the loss of H from WH₄₋ₙFₙ, in the gas", "Ions by the loss of H from WH₄₋ₙClₙ, in the gas"], "method": {"program": "PySCF 2.15.1, with density fitting. Our own code converges most of its orbitals, by direct minimisation, moves the atoms, and does some of its sums in a faster order.", "structures": "Relaxed in ωB97X-D3(BJ) and def2-TZVP (def2-SVP on C and H past 12 atoms), with core potentials beyond Kr, and with diffuse s and p functions for an anion. Differences of its forces gave the harmonic vibrations. Hirshfeld's charges and spins rest on spherical, spin-restricted Hartree–Fock atoms in their ground configurations, with fractional fillings.", "search": "A neutral's shapes, conformers and spins were searched with the learned potential OrbMol-v2, and then with DFT. Each ion was relaxed in its likely spins, first in def2-SVP, from the neutral's structure, from forms that the potential proposed and, with up to 8 atoms, from stretched and bent ones. It's the lowest form that any start reached, even if its bonds changed. Other isomers weren't searched for, and may lie lower.", "energies": "Differences of single points on those structures, with all electrons and scalar relativity (X2C), in x2c-TZVPPall with diffuse s, p and d functions (on H, x2c-TZVPall with a diffuse s). Each electronic state is the lowest found in ωB97X-D3(BJ), and the other methods start from it. Open shells are unrestricted, and so is a singlet where that was found to lower it. The main method is ωB97M-V, whose VV10 term is added after convergence, and B2GP-PLYP is a double hybrid. Each species has the spin that is lowest in ωB97M-V, unless all three other functionals put another lower. PBE0, and r²SCAN more so, tend to spread a hole or an extra electron too widely, which makes such ions too stable. An anion counts only if it holds its electron, in ωB97M-V and at its own structure, since the energy of one that doesn't depends on the basis.", "CCSD(T)": "On BHandHLYP's determinant of the same state, in x2c-QZVPPall with diffuse s to f functions (on H, x2c-TZVPPall with diffuse s and p). The empty orbitals are cut to the natural ones with fillings over about 10⁻⁴, and MP2 adds the rest. The valence is correlated, with the outer core of groups 1 to 12 and the filled d shell of groups 13 and 14. It isn't extrapolated to a complete basis.", "shared_terms": "Every method's value includes the same spin–orbit shift, from two-component X2C with Boettger's screening, in a split-valence basis, with 30% exact and 70% non-collinear Slater exchange, whose spin part is scaled where a transition metal's spin would otherwise change. In tests that scaling itself lowered a state by up to 0.14 eV (2% of an ionisation energy), and which states had it isn't recorded. The shift can also miss much of a degenerate level's lowering, which matters most in small radicals of heavy metals. Adiabatic values and thresholds are for 0 K, with the same unscaled zero-point energies. Vertical ones have none. An affinity is positive where the anion lies below the neutral.", "neutrals_whose_search_was_refined_in_PBE0-D3(BJ)_in_dft": ["WH4"]}, "checks_against_measurements": ["On 24 measured vertical ionisation energies of transition metals' compounds (d⁰ and d¹⁰ halides and oxides, metallocenes and two carbonyls), ωB97M-V is off by a mean of 0.22 eV (2.3%), which passes the limit of 5% that was set beforehand, as do its trends. It had no case like this one, so this counts as unchecked.", "On 23 measured adiabatic ionisation energies of transition metals' compounds (small oxides, carbonyls, Cp compounds and three monofluorides), ωB97M-V is off by a mean of 0.22 eV (2.9%), which passes the limit of 5% that was set beforehand, as do its trends. It had no case like this one, so this counts as unchecked.", "On 36 measured adiabatic electron affinities of transition metals' compounds (mostly oxides and carbonyls, with only two halides), ωB97M-V is off by a mean of 0.20 eV (9.8%), which passes the limit of 12% that was set beforehand, as do its trends. It had no case like this one, so this counts as unchecked.", "On 14 measured vertical detachment energies (two thirds of them of metal halides' closed-shell anions), ωB97M-V is off by a mean of 0.13 eV (2.7%), but that is too few to judge. It gave no value for 1 more. Its mean signed error is -2.0%, and its largest is 0.22 eV. Its differences between related molecules are 17% off, and 5 of the 5 that are clearly not zero have the right sign. The other methods' mean errors are PBE0-D3(BJ) 11.1% on 14, r²SCAN-D4 15.0% on 14, B2GP-PLYP-D3(BJ) 5.4% on 14, CCSD(T) 1.2% on 14.", "On 16 measured thresholds of dissociative ionisation (of halomethanes, three hydrides and three carbonyls), ωB97M-V is off by a mean of 0.25 eV (2.1%), which passes the limit of 3% that was set beforehand, as do its trends. It had no case like this one, so this counts as unchecked.", "Vertical affinities and the other thresholds have no check of their own."], "check_of_the_search": "120 of these molecules, of up to 25 atoms, were drawn at random and calculated again from other starts, with twice the search. Of 63 main-group ones, 59 kept their ionisation energies and adiabatic affinity within 0.05 eV (about 0.5% of an ionisation energy), and in 1 a value changed by over 0.2 eV or only one search found the ion. Of 57 with a transition metal, 54 kept their ionisation energies and adiabatic affinity within 0.05 eV (about 0.5% of an ionisation energy), and in none a value changed by over 0.2 eV or only one search found the ion.", "check_in_a_second_code": "Psi4 1.11 repeated ωB97M-V's single points for 56 small molecules drawn at random, from its own first guess and with no search for the electronic state. Of 99 adiabatic ionisation energies and affinities, 88 agree within 0.02 eV (about 0.2% of an ionisation energy, or 1% of an affinity), and 9 differ by over 0.1 eV. In 8 of those Psi4's total energies are the higher, as they would be if it stopped in a higher state. The median difference is 0.3 meV. ", "doubts": ["Some of these results are doubtful; see the notes after them."], "ionisation": {"vertical_ionisation_energy": {"eV": {"ωB97M-V": 8.93, "PBE0-D3(BJ)": 8.95, "r²SCAN-D4": 9.02, "B2GP-PLYP-D3(BJ)": 8.9, "CCSD(T)": 8.89}, "agreement": "They agree on its sign, and span 0.13 eV (1% of ωB97M-V's).", "of_which_eV": {"spin–orbit": -0.01}}, "adiabatic_ionisation_energy": {"eV": {"ωB97M-V": 8.9, "PBE0-D3(BJ)": 8.94, "r²SCAN-D4": 9.01, "B2GP-PLYP-D3(BJ)": 8.88, "CCSD(T)": 8.9}, "agreement": "They agree on its sign, and span 0.13 eV (1% of ωB97M-V's).", "of_which_eV": {"zero-point": 0.04, "spin–orbit": -0.03}}, "the_ion's_relaxation_from_the_neutral's_structure_in_ωB97M-V_eV": -0.06, "the_orbital_that_is_emptied_in_ωB97M-V": {"percent_on": {"W 5d": 99}, "rms_radius_Å": 1.2, "without_that_electron_it_is_a": "doublet"}}, "attachment": {"vertical_electron_affinity": {"eV": {"ωB97M-V": 0.54, "PBE0-D3(BJ)": 0.58, "r²SCAN-D4": 0.56, "B2GP-PLYP-D3(BJ)": 0.5, "CCSD(T)": 0.59}, "agreement": "They agree on its sign, and span 0.09 eV (17% of ωB97M-V's).", "of_which_eV": {"spin–orbit": 0.04}}, "adiabatic_electron_affinity": {"eV": {"ωB97M-V": 0.96, "PBE0-D3(BJ)": 0.96, "r²SCAN-D4": 0.88, "B2GP-PLYP-D3(BJ)": 0.88, "CCSD(T)": 1.02}, "agreement": "They agree on its sign, and span 0.14 eV (15% of ωB97M-V's).", "of_which_eV": {"zero-point": 0.13, "spin–orbit": -0.01}}, "anion's_vertical_detachment_energy": {"eV": {"ωB97M-V": 1.4, "PBE0-D3(BJ)": 1.38, "r²SCAN-D4": 1.31, "B2GP-PLYP-D3(BJ)": 1.32, "CCSD(T)": 1.41}, "agreement": "They agree on its sign, and span 0.10 eV (7% of ωB97M-V's).", "of_which_eV": {"spin–orbit": 0.01}}, "the_ion's_relaxation_from_the_neutral's_structure_in_ωB97M-V_eV": -0.34, "the_extra_electron's_orbital_in_the_relaxed_anion_in_ωB97M-V": {"percent_on": {"W 5d": 69, "H 1s": 24, "beyond the free atoms' filled and partly filled shells": 8}, "rms_radius_Å": 1.8, "without_that_electron_it_is_a": "triplet"}}, "breaking": {"a_threshold_is": "The least energy that an electron has to bring, for two parts at rest in their lowest forms. An ion can appear later than that, since no barrier or rate of breaking is calculated, and attachment happens only at the molecule's resonances, which aren't calculated either. A negative threshold means that the step gives out energy. To break a bond into neutrals or an ion pair, an electron usually has to excite the molecule first, which can take several eV more than the energy given. Only the breaks that are listed were calculated, and another, such as one within a ligand or the loss of H2 or HX, may need less.", "breaks": [{"parts": [{"species": "WH3", "name": "tungsten trihydride", "spins": {"WH3": "quartet", "WH3⁺": "quintet", "WH3⁻": "quintet"}, "in_ωB97M-V_eV": {"adiabatic ionisation energy, to WH3⁺ (rearranged)": 8.62, "adiabatic electron affinity": 0.87}, "notes": ["WH3⁺ has 1 new H–H contact at a bonding distance (0.81 Å).", "In the search's def2-SVP, the lowest form with the neutral's bonds is a triplet 0.1 eV higher, which may not be a minimum."]}, {"species": "H", "name": "hydrogen atom", "spins": {"H": "doublet", "H⁺": "singlet", "H⁻": "singlet"}, "in_ωB97M-V_eV": {"adiabatic ionisation energy": 13.45, "adiabatic electron affinity": 0.76}}], "thresholds": [{"bond dissociation energy at 0 K": "WH4 → WH3 + H", "eV": {"ωB97M-V": 2.95, "PBE0-D3(BJ)": 2.82, "r²SCAN-D4": 2.94, "B2GP-PLYP-D3(BJ)": 2.89, "CCSD(T)": 2.91}, "agreement": "They agree on its sign, and span 0.13 eV (4% of ωB97M-V's).", "of_which_eV": {"zero-point": -0.21, "spin–orbit": 0.0}}, {"dissociative ionisation": "e⁻ + WH4 → WH3⁺ (rearranged) + H + 2 e⁻", "eV": {"ωB97M-V": 11.57, "PBE0-D3(BJ)": 11.4, "r²SCAN-D4": 11.63, "B2GP-PLYP-D3(BJ)": 11.44, "CCSD(T)": 11.4}, "agreement": "They agree on its sign, and span 0.23 eV (2% of ωB97M-V's).", "of_which_eV": {"zero-point": -0.14, "spin–orbit": 0.02}, "dissociation_energy_of_WH4⁺_into_these_in_ωB97M-V_eV": 2.67}, {"dissociative ionisation": "e⁻ + WH4 → WH3 + H⁺ + 2 e⁻", "eV": {"ωB97M-V": 16.4, "PBE0-D3(BJ)": 16.46, "r²SCAN-D4": 16.55, "B2GP-PLYP-D3(BJ)": 16.47, "CCSD(T)": 16.51}, "agreement": "They agree on its sign, and span 0.15 eV (1% of ωB97M-V's).", "of_which_eV": {"zero-point": -0.21, "spin–orbit": 0.0}, "dissociation_energy_of_WH4⁺_into_these_in_ωB97M-V_eV": 7.5}, {"dissociative attachment": "e⁻ + WH4 → WH3⁻ + H", "eV": {"ωB97M-V": 2.08, "PBE0-D3(BJ)": 1.93, "r²SCAN-D4": 2.1, "B2GP-PLYP-D3(BJ)": 2.1, "CCSD(T)": 1.96}, "agreement": "They agree on its sign, and span 0.17 eV (8% of ωB97M-V's).", "of_which_eV": {"zero-point": -0.32, "spin–orbit": 0.04}, "dissociation_energy_of_WH4⁻_into_these_in_ωB97M-V_eV": 3.03}, {"dissociative attachment": "e⁻ + WH4 → WH3 + H⁻", "eV": {"ωB97M-V": 2.19, "PBE0-D3(BJ)": 2.24, "r²SCAN-D4": 2.27, "B2GP-PLYP-D3(BJ)": 2.38, "CCSD(T)": 2.18}, "agreement": "They agree on its sign, and span 0.20 eV (9% of ωB97M-V's).", "of_which_eV": {"zero-point": -0.21, "spin–orbit": 0.0}, "dissociation_energy_of_WH4⁻_into_these_in_ωB97M-V_eV": 3.14}, {"ion pair": "e⁻ + WH4 → WH3⁺ (rearranged) + H⁻ + e⁻", "eV": {"ωB97M-V": 10.81, "PBE0-D3(BJ)": 10.81, "r²SCAN-D4": 10.95, "B2GP-PLYP-D3(BJ)": 10.93, "CCSD(T)": 10.68}, "agreement": "They agree on its sign, and span 0.27 eV (2% of ωB97M-V's).", "of_which_eV": {"zero-point": -0.14, "spin–orbit": 0.02}}]}], "notes": ["In ωB97M-V the lowest dissociative ionisation here is e⁻ + WH4 → WH3⁺ (rearranged) + H + 2 e⁻, at 11.57 eV. It's the lowest in the other methods too.", "Of the thresholds given, the lowest whose ion keeps its own bonds is e⁻ + WH4 → WH3 + H⁺ + 2 e⁻, at 16.40 eV.", "In ωB97M-V the lowest dissociative attachment here is e⁻ + WH4 → WH3⁻ + H, at 2.08 eV. It's the lowest in the other methods too."]}, "structures": [{"species": "WH4", "spin": "triplet", "⟨S²⟩_in_ωB97M-V": 2.01, "spins_relaxed": ["singlet", "triplet"], "electronic_energies_of_other_low_spins_over_this_one_eV": {"singlet": {"ωB97M-V": 0.4, "PBE0-D3(BJ)": 0.44, "r²SCAN-D4": 0.49, "B2GP-PLYP-D3(BJ)": 0.42, "note": "This is a mixture of spins (⟨S²⟩ is 1.00 in ωB97M-V), so the pure singlet's gap may differ much. It's probably about twice as large."}}, "in_ωB97X-D3(BJ)": {"parts": [{"part": "W", "count": 1, "Hirshfeld_charge_e": 0.45, "Hirshfeld_spin": 1.9}, {"part": "H", "count": 4, "distances_Å": {"W–H": 1.707}, "Hirshfeld_charge_e": -0.11, "Hirshfeld_spin": 0.02}], "angles_degrees": {"H–W–H": [109]}, "zero_point_energy_eV": 0.694, "harmonic_wavenumbers_cm⁻¹": "589 589 589 693 693 1996 1996 1996 2049", "atoms_Å": "W 0.000 0.000 0.000; H 0.320 -1.565 -0.603; H -1.670 0.158 0.314; H 0.474 1.163 -1.156; H 0.876 0.243 1.444"}}, {"species": "WH4⁺", "spin": "doublet", "⟨S²⟩_in_ωB97M-V": 0.76, "spins_relaxed": ["doublet", "quartet"], "starts_relaxed": {"by the learned potential": 24, "by DFT": 10}, "in_ωB97X-D3(BJ)": {"parts": [{"part": "W", "count": 1, "Hirshfeld_charge_e": 1.0, "Hirshfeld_spin": 0.97}, {"part": "H", "count": 4, "distances_Å": {"W–H": 1.674}, "Hirshfeld_charge_e": 0.0, "Hirshfeld_spin": 0.01}], "angles_degrees": {"H–W–H": [107, 111]}, "zero_point_energy_eV": 0.738, "harmonic_wavenumbers_cm⁻¹": "461 602 602 758 853 2149 2150 2160 2163", "atoms_Å": "W 0.000 0.000 0.000; H 0.342 -1.540 -0.559; H -1.644 0.189 0.253; H 0.454 1.155 -1.124; H 0.848 0.195 1.430"}}, {"species": "WH4⁻", "spin": "quartet", "⟨S²⟩_in_ωB97M-V": 3.77, "spins_relaxed": ["doublet", "quartet"], "electronic_energies_of_other_low_spins_over_this_one_eV": {"doublet": {"ωB97M-V": 0.3, "PBE0-D3(BJ)": 0.39, "r²SCAN-D4": 0.32, "B2GP-PLYP-D3(BJ)": 0.32, "note": "This is a mixture of spins (⟨S²⟩ is 1.33 in ωB97M-V), so the pure doublet's gap may differ much."}}, "starts_relaxed": {"by the learned potential": 40, "by DFT": 16}, "in_ωB97X-D3(BJ)": {"parts": [{"part": "W", "count": 1, "Hirshfeld_charge_e": -0.14, "Hirshfeld_spin": 2.81}, {"part": "H", "count": 4, "distances_Å": {"W–H": 1.783}, "Hirshfeld_charge_e": -0.22, "Hirshfeld_spin": 0.05}], "angles_degrees": {"H–W–H": [86, 122, 123]}, "zero_point_energy_eV": 0.56, "harmonic_wavenumbers_cm⁻¹": "312 313 531 580 616 1623 1624 1670 1768", "atoms_Å": "W 0.000 0.000 0.000; H -0.610 0.385 -1.631; H 0.737 -1.442 -0.743; H -1.070 -0.101 1.425; H 0.960 1.163 0.947"}}], "notes_on_the_results": {"doubts": ["The triplet of WH3⁺ lies too close to its quintet to be sure of its spin."]}, "run_times": ["ωB97X-D3(BJ) relaxations of a neutral species, with its vibrations, and its single points in four functionals and with spin–orbit coupling, and its ions at that structure, its Hartree–Fock orbitals and its dipole in small fields, in PySCF, 3 runs (1 to 5 atoms): 6 to 365 s each on 4 vCPUs (AMD EPYC).", "CCSD(T) in a quadruple-zeta basis, in PySCF, 9 runs (1 to 5 atoms): 4 to 168 s each on 4 vCPUs (AMD EPYC, Intel Xeon).", "search over the ions' shapes, conformers and spins, with the learned potential OrbMol-v2, 2 runs (4 to 5 atoms): 22 to 34 s each on 4 vCPUs (AMD EPYC).", "ωB97X-D3(BJ) relaxations of a cation, with its vibrations, and its single points in four functionals and with spin–orbit coupling, in PySCF, 3 runs (1 to 5 atoms): 4 to 240 s each on 4 vCPUs (AMD EPYC).", "ωB97X-D3(BJ) relaxations of an anion, with its vibrations, and its single points in four functionals and with spin–orbit coupling, in PySCF, 3 runs (1 to 5 atoms): 4 to 302 s each on 4 vCPUs (AMD EPYC).", "search over shapes, conformers and spins, with the learned potential OrbMol-v2 (4 atoms): 12 s on 4 vCPUs (AMD EPYC)."]}